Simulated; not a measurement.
{"formula": "Ba3Rh4Sb4", "space_group": "Immm", "property": "magnetic moments under pressure", "method": {"name": "r²SCAN+rVV10, from cells of slightly less and more volume with the shape and atoms relaxed, at 0 K", "program": "dft", "known_error": "In our tests of r²SCAN on three strongly magnetic metals, the net moment's fall with pressure was within 12% of the measured one in two of them, but three times too small in YFe₂, and in 29 crystals whose d ln m/d ln V was 1 or more, another meta-GGA found no magnetic order in half, and typically differed by a factor of two in the rest."}, "notes": ["The values leave out spin–orbit coupling."], "caution": "Some of these results are doubtful; see the notes after them.", "structure": {"cell": {"a": 4.504, "b": 4.719, "c": 26.771}, "sites": [["Ba", "2a", 0, 0, 0], ["Ba", "4j", 0.5, 0, 0.1475], ["Rh", "4i", 0, 0, 0.248], ["Rh", "4j", 0.5, 0, 0.3961], ["Sb", "4i", 0, 0, 0.4452], ["Sb", "4j", 0.5, 0, 0.299]], "relaxed_in": "r²SCAN+rVV10", "starting_structure": "a calculated one from the Alexandria database"}, "values": {"log_moment_slope_with_log_volume": null, "hydrostatic_bulk_modulus_GPa": 73.8}, "ground_state": {"method": "r²SCAN+rVV10", "program": "dft", "energy_above_hull_meV_per_atom": 80, "magnetic_order": "ferromagnetic", "kind_of_order_is_decided_in_this_method": false}, "notes_on_the_results": {"notes": ["With 2% less and more volume (steps of 0.02 in ln V), and the shape and atoms relaxed, in the same magnetic order, the pressure changes by +1.55 and −1.40 GPa, which is a bulk modulus of 73.8 GPa. Each 1% of volume changes a by 0.28%, b by 0.58% and c by 0.15%.", "The integral of the spin density's size, which is 0.05 μB per atom, changes by +0.66% when squeezed and by −7.25% when stretched. Those make no single slope, as where the spin state changes. The squeezed side alone gives a d ln m/d ln V of −0.33 and the stretched side −3.62, and neither counts as a result.", "Its elastic constants didn't settle whether the structure is mechanically stable, and these results are for it with its symmetry kept.", "The remaining notes are on the crystal's structure and ground state.", "The magnetic order is undecided, since the lowest states are too close to rank with confidence. DFT often gives a metal weak moments that the real one lacks, so this one's may not be real."]}, "run_times": {"this_property": ["r²SCAN+rVV10 relaxation in a fixed cell, 6 runs (11 atoms, 324 k-points, spin-polarised): from 52 s (2 steps) to 2.1 min (4 steps) on 16 vCPUs (Intel Xeon), summing to 8.0 min."]}}